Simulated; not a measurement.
{"formula": "Sc6Fe2Ag", "space_group": "Immm", "property": "magnetic ordering temperature, exchange couplings and magnons", "method": {"name": "r²SCAN linear response, with a classical Monte Carlo", "program": "The DFT code and UppASD 6.0.2"}, "notes": ["The spins are turned slightly, with all the electrons free to relax, and the energy is mapped on E = −Σ J e·e over pairs of unit vectors, so a positive J favours parallel spins.", "The Curie–Weiss temperature is much rougher than an ordering temperature, and can have the wrong sign where couplings compete.", "A coupling's neighbours are the number of such pairs that an atom of its first site has, on average.", "An element's sites are numbered as they come in the structure.", "The remaining notes are on the crystal's structure and ground state.", "r²SCAN puts the magnetic metals Cr, Fe and Co too low in energy beside many of their compounds, so one that has been made can seem unstable, most of all where that element is among its competing phases.", "r²SCAN can give a metal moments that are too large, or that the real one lacks, and can choose the wrong order."], "caution": "Some of these results are doubtful; see the notes after them.", "structure": {"cell": {"a": 8.979, "b": 8.809, "c": 9.292}, "sites": [["Sc", "8l", 0, 0.2952, 0.2415], ["Sc", "8m", 0.2049, 0, 0.1823], ["Sc", "8n", 0.28, 0.3157, 0], ["Fe", "4g", 0, 0.1296, 0], ["Fe", "4i", 0, 0, 0.3825], ["Ag", "2b", 0, 0.5, 0.5], ["Ag", "2d", 0.5, 0, 0.5]], "relaxed_in": "r²SCAN", "starting_structure": "a calculated one from the Alexandria database"}, "values": {"curie_temperature_K": 495, "mean_field_temperature_K": 878, "curie_weiss_temperature_K": 877, "model_keeps_the_order": true, "magnon_bandwidth_meV": 374, "mean_spins_by_hirshfeld_partitioning_μB": {"Fe1": 2.03, "Fe2": 1.85}, "chief_couplings": [{"pair": "Fe2–Fe2", "distance_Å": 2.18, "neighbours": 1, "J_meV": 113.4}, {"pair": "Fe1–Fe1", "distance_Å": 2.28, "neighbours": 1, "J_meV": 122.7}, {"pair": "Fe1–Fe1", "distance_Å": 6.53, "neighbours": 1, "J_meV": 7.6}, {"pair": "Fe1–Fe2", "distance_Å": 3.73, "neighbours": 2, "J_meV": 23.2}, {"pair": "Fe1–Fe2", "distance_Å": 5.66, "neighbours": 4, "J_meV": 6.5}, {"pair": "Fe1–Fe2", "distance_Å": 5.85, "neighbours": 2, "J_meV": 8.2}]}, "ground_state": {"method": "r²SCAN", "program": "dft", "energy_above_hull_meV_per_atom": 67, "magnetic_order": "ferrimagnetic"}, "notes_on_the_results": {"notes": ["In this calculation it is a metal. The moments on Sc1 (0.41 μB), Sc2 (0.54 μB), Sc3 (0.57 μB), Ag1 (0.20 μB) and Ag2 (0.11 μB) count as induced, and not as spins. Induced moments are by Hirshfeld's partitioning. The spins of Fe1 and Fe2 are given the atoms' own moments, by Hirshfeld's partitioning, since the DFT code's figure for the moment that turns with each is much smaller, or of the other sign. The magnons depend on that choice, and are rough.", "All of one atom's couplings add up to: Fe1 +239, Fe2 +213 meV. The model fades them out between 12 and 24 Å, and each sum is of the faded ones, though the chief couplings are given whole.", "In the model this order is stable against every small turn, so no spiral, canting or other order lies lower.", "The magnons are from linear spin-wave theory without anisotropy, and the stiffness D of ħω = Dq² is 3990 meV Å², the geometric mean of three principal values that run from 3100 to 5200. That is an exchange stiffness A of 6.0 pJ/m. The stiffness is for the crystal's own net moment, which is 0.18 times the sum of the model's spins. With the two so far apart, neither stiffness is given as a value. The higher magnons would be broadened by the electrons' spin flips.", "The response is on a k-mesh of 256 points, with a smearing of 0.1 eV.", "A metal's distant couplings converge slowly. In our test on 142 metals of up to 16 atoms, by the force theorem, a k-mesh 1.5 times as fine, with the couplings faded out by 36 Å, changed the mean-field temperature by a median 1%. It changed those stiffnesses and magnon speeds that we would give as values by a median 3%, and one in ten by over 14%, and it reversed the order's stability against small turns in 9 of the metals."]}, "run_times": {"this_property": ["r²SCAN single point (18 atoms, 45 k-points, spin-polarised, light settings): 38 s on 4 vCPUs (Intel Xeon).", "r²SCAN single point with exchange couplings (18 atoms, 256 k-points, spin-polarised): 38 min on 16 vCPUs (Intel Xeon).", "UppASD, classical Heisenberg Monte Carlo temperature scan with the model's ground state and spin waves (4 spins and 1,248 couplings per cell, supercells of some thousands of spins): 4.3 min on 2 vCPUs (AMD EPYC).", "Together these used 10 vCPU-hours."]}}